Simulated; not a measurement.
{"formula": "CaCoIn6", "space_group": "P4/mmm", "property": "electric field gradients and quadrupole couplings", "method": {"name": "r²SCAN", "program": "dft", "known_error": "In our tests on 74 crystals, none a known magnet or with a U, 83 quadrupole couplings lay typically 10% from the measured ones, but small ones can be far off, and in four salts with nearly degenerate d orbitals Fe's Mössbauer splittings were mostly 1.6 to 3 times too large."}, "notes": ["The gradients are for atoms at rest. Vzz is the tensor's principal value of largest size. A coupling is the size of eQVzz/h, for the isotope's tabulated quadrupole moment Q (Stone, IAEA, INDC(NDS)-0833, 2021). A site's number counts its element's sites in the structure's order.", "Spin–orbit coupling is left out, which can move the gradients at and beside In. In our tests it moved some heavy elements' by next to nothing, and Bi's in Bi₂Se₃ by over half.", "The gradients are those of the magnetic state, whose order, uneven filling of the orbitals or slight distortion can give a site a gradient or an asymmetry that the structure's symmetry forbids. Where it makes a site's atoms differ, the largest is given. An NQR line leaves out the hyperfine field of that order, which would split it.", "The remaining notes are on the crystal's structure and ground state.", "r²SCAN puts the magnetic metals Cr, Fe and Co too low in energy beside many of their compounds, so one that has been made can seem unstable, most of all where that element is among its competing phases."], "caution": "Some of these results are doubtful; see the notes after them.", "values": {"sites": {"Ca": {"Vzz_1e21_V_per_m2": 1.96, "asymmetry": 0.0, "isotope": "43Ca", "quadrupole_coupling_size_MHz": 1.93, "highest_NQR_line_MHz": 0.414}, "Co": {"Vzz_1e21_V_per_m2": -1.62, "asymmetry": 0.0, "isotope": "59Co", "quadrupole_coupling_size_MHz": 16.5, "highest_NQR_line_MHz": 3.53}, "In1": {"Vzz_1e21_V_per_m2": -1.72, "asymmetry": 0.0, "Vzz_axis": "along c (towards a neighbouring In)", "isotope": "115In", "quadrupole_coupling_size_MHz": 32.1, "highest_NQR_line_MHz": 5.35}, "In2": {"Vzz_1e21_V_per_m2": 9.29, "asymmetry": 0.83, "Vzz_axis": "at right angles to c", "isotope": "115In", "quadrupole_coupling_size_MHz": 173, "highest_NQR_line_MHz": 27.2}}}, "structure": {"cell": {"a": 4.44, "c": 9.842}, "sites": [["Ca", "1a", 0, 0, 0], ["Co", "1b", 0, 0, 0.5], ["In", "2h", 0.5, 0.5, 0.1416], ["In", "4i", 0, 0.5, 0.3462]], "relaxed_in": "r²SCAN", "starting_structure": "a guess, made by putting other elements into a known structure and scaling its cell"}, "ground_state": {"method": "r²SCAN", "program": "dft", "energy_above_hull_meV_per_atom": 76, "magnetic_order": "antiferromagnetic"}, "notes_on_the_results": {"notes": ["At In1, a coarser mesh of k-points changes the gradient by 8%.", "By Löwdin's projections, In1's p orbital along the axis of Vzz holds 0.75 electrons, and the two across it 0.78 each on average; In2's p orbital along the axis of Vzz holds 0.58 electrons, and the two across it 0.72 each on average. These counts move charge from anions to cations, so they compare only between sites with like neighbours, and to about 0.03 electron. In our tests an imbalance of under 0.2 electron followed the gradient poorly.", "At Ca and Co, a coarser mesh of k-points may change the gradient by up to a quarter, or by 0.04 × 10²¹ V/m² where it is small.", "Where the asymmetry is near 1, Vzz's sign and axis say little.", "The remaining notes are on the crystal's structure and ground state.", "Only some starts reach its moments, and DFT often gives such a metal moments that the real one lacks, so this one's may not be real."]}, "run_times": {"this_property": ["r²SCAN single point with electric field gradients, 2 runs (16 atoms, spin-polarised): 30 s (243 k-points) and 40 s (512 k-points) on 16 vCPUs (AMD EPYC).", "r²SCAN single point (16 atoms, 243 k-points, spin-polarised): 28 s on 16 vCPUs (AMD EPYC).", "Together these used 26 vCPU-minutes."]}}